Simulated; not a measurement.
{"formula": "Ca5Sn4", "space_group": "C2/m", "property": "plasma frequency and Fermi velocity", "method": {"name": "r²SCAN", "program": "The DFT code and BoltzTraP2 26.3.1", "known_error": "In our tests on 28 metals, its plasma frequencies missed the measured ones by 13% in the median and were mostly too high, most of all in the magnets Fe and FeSn, at 1.7 and 2.6 times the measured."}, "notes": ["BoltzTraP2 interpolated the bands from 614 irreducible k-points. The sums over the Fermi surface are at 300 K, without spin–orbit coupling. The plasma frequency is Drude's, unscreened. All electrons are taken to have one mean free path λ, which isn't calculated. Correlations that make electrons heavier are left out."], "structure": {"cell": {"a": 11.394, "b": 4.889, "c": 10.759, "beta": 111.93}, "sites": [["Ca", "2a", 0, 0, 0], ["Ca", "4i", 0.0923, 0, 0.3903], ["Ca", "4i", 0.2439, 0, 0.828], ["Sn", "4i", 0.3749, 0, 0.3889], ["Sn", "4i", 0.4506, 0, 0.1583]], "relaxed_in": "r²SCAN", "starting_structure": "a calculated one from the Alexandria database"}, "values": {"plasma_frequency_eV": 1.68, "rms_fermi_velocity_1e5_m_per_s": 3.25, "resistivity_times_mean_free_path_1e-16_ohm_m2": 66.3, "lowest_plasma_frequency_eV": 0.96, "highest_plasma_frequency_eV": 2.16, "resistivity_times_mean_free_path_along_best_axis_1e-16_ohm_m2": 44.4, "resistivity_times_mean_free_path_along_worst_axis_1e-16_ohm_m2": 161}, "ground_state": {"method": "r²SCAN", "program": "dft", "energy_above_hull_meV_per_atom": 23, "magnetic_order": "none"}, "notes_on_the_results": {"notes": ["The plasma frequency is 2.16 eV along b, 1.69 at 5° from a and 0.96 at 5° from the normal to the ab plane, with a root mean square of 1.68. On their own k-mesh, these sums have 0.31 states per eV and atom at the Fermi level.", "The resistivity times λ is 44.4 × 10⁻¹⁶ Ω m² along b, 60.5 at 2° from a and 161 at 2° from the normal to the ab plane, with a harmonic mean of 66.3."]}, "run_times": {"this_property": ["r²SCAN single point with band energies, 5 runs (9 atoms, 192 k-points): from 11 s (bands at 82 k-points) to 28 s (bands at 614 k-points) on 16 vCPUs (AMD EPYC), summing to 93 s.", "BoltzTraP2, band interpolation and Boltzmann transport, 3 runs (9 atoms, 4 bands): from 2 s (82 irreducible k-points) to 4 s (614 irreducible k-points) on 4 vCPUs (Intel Xeon), summing to 8 s.", "Together these used 25 vCPU-minutes."]}}